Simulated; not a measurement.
{"formula": "La2PdZn4Si3", "space_group": "P-4m2", "property": "relaxed structure and formation energy", "method": {"name": "r²SCAN", "program": "dft", "known_error": "On alloys and other crystals with few anions or none in our tests, it missed measured formation enthalpies by 0.05 eV per atom and volumes by 1.5% on average. Its competing phases and elements may have used any of our builds. Put on one zero, their energies agreed within 0.13 meV per atom in nine of ten, but about one magnetic run in fifty ended in another state."}, "notes": ["A learned potential took the relaxation's first steps, and DFT finished it. No distortion of lower symmetry was looked for, except any that an order of spins or orbitals brings, so the crystal may be unstable against one.", "The hull is built from a list of measured and predicted phases of these elements, in the same method. Most of those were relaxed by a learned potential and then loosely by DFT, which in a few left the potential's cell as it was.", "In our tests the cohesive energies of 22 transition metals missed by 0.4 eV per atom on average, and a compound carries its elements' errors in proportion.", "The states at the Fermi level are averaged over about 0.1 eV.", "A label such as Zn1 counts that element's sites, in the structure's order.", "Our list of phases has no other structure of this formula, so none was compared."], "structure": {"cell": {"a": 4.226, "c": 10.437}, "sites": [["La", "2g", 0, 0.5, 0.2509], ["Pd", "1a", 0, 0, 0], ["Zn", "1c", 0.5, 0.5, 0.5], ["Zn", "1d", 0, 0, 0.5], ["Zn", "2g", 0, 0.5, 0.8696], ["Si", "1b", 0.5, 0.5, 0], ["Si", "2g", 0, 0.5, 0.6353]], "relaxed_in": "r²SCAN", "before_relaxation": {"source": "a calculated one from the Alexandria database", "space_group": "P-4m2", "cell": {"a": 4.228, "c": 10.569}, "sites": [["La", "2g", 0, 0.5, 0.2513], ["Pd", "1a", 0, 0, 0], ["Zn", "1c", 0.5, 0.5, 0.5], ["Zn", "1d", 0, 0, 0.5], ["Zn", "2g", 0, 0.5, 0.8679], ["Si", "1b", 0.5, 0.5, 0], ["Si", "2g", 0, 0.5, 0.6365]]}}, "values": {"formation_energy_eV_per_atom": -0.559, "energy_above_hull_meV_per_atom": 91, "cohesive_energy_eV_per_atom": 3.74, "band_gap_eV": 0.0, "states_at_fermi_level_per_eV_per_atom": 0.36, "unenhanced_sommerfeld_coefficient_mJ_per_K2_per_mol_of_atoms": 0.85, "density_g_per_cm3": 6.5, "volume_Å3_per_atom": 18.64, "magnetic_order": "none", "dimensions_of_bonding": 3, "is_polar": false, "nearest_neighbours_Å": {"Zn–Si": 2.45, "Pd–Zn": 2.51, "La–Si": 3.22}, "neighbours": {"La": "6 Si (4 at 3.22 and 2 at 3.37 Å), 8 Zn (4 at 3.24 and 4 at 3.35 Å) and 2 Pd at 3.37 Å [1 more Si at 4.01 Å]", "Pd": "4 Zn at 2.51 Å, 4 Si at 2.99 Å and 4 La at 3.37 Å [distorted cuboctahedron]", "Zn1 and Zn2": "4 Si at 2.54 Å, 4 Zn at 2.99 Å and 4 La at 3.35 Å", "Zn3": "3 Si (1 at 2.45 and 2 at 2.51 Å), 2 Pd at 2.51 Å and 4 La at 3.24 Å", "Si1": "4 Zn at 2.51 Å, 4 Pd at 2.99 Å and 4 La at 3.37 Å [distorted cuboctahedron]", "Si2": "5 Zn (1 at 2.45 and 4 at 2.54 Å) and 4 La at 3.22 Å"}, "lowest_mixture_of_other_formulas": [{"formula": "LaZn3Si", "space_group": "I4mm", "share_of_atoms": 0.5, "formation_energy_eV_per_atom": -0.504, "structure_is_from": "Alexandria"}, {"formula": "LaPdZnSi2", "space_group": "I-4m2", "share_of_atoms": 0.5, "formation_energy_eV_per_atom": -0.796, "structure_is_from": "Alexandria"}], "energy_above_that_mixture_meV_per_atom": 91}, "notes_on_the_results": {"notes": ["The formation energy is relative to double hcp La, fcc Pd (ferromagnetic in r²SCAN, unlike the real metal; the moments lower that metal by about 10 meV per Pd atom), hcp Zn and diamond Si.", "No lower state came from starting with parallel or opposed spins."]}, "run_times": {"relaxation_and_ground_state": ["The learned potential PET-MAD, first guess at the structure, which DFT may not use (10 atoms): 10 s on 4 vCPUs (AMD EPYC).", "r²SCAN single point, 8 runs (10 atoms): from 12 s (216 k-points, light settings) to 31 s (196 k-points, spin-polarised, light settings) on 4 vCPUs (Intel Xeon), summing to 3.0 min.", "r²SCAN single point, 4 runs (20 atoms, spin-polarised, light settings): from 12 s (98 k-points) to 57 s (108 k-points) on 16 vCPUs, summing to 2.0 min.", "r²SCAN relaxation (10 atoms, 196 k-points, 5 steps): 32 s on 4 vCPUs (Intel Xeon).", "r²SCAN single point with band energies (10 atoms, 256 k-points, bands at 126 k-points): 14 s on 16 vCPUs (Intel Xeon).", "Together these used 51 vCPU-minutes."]}}